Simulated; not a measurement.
{"formula": "MgI2", "space_group": "P-3m1", "property": "an error bar on a formation energy", "method": {"name": "BEEF-vdW's ensemble, starting from the crystal as relaxed in r²SCAN+rVV10", "program": "VASP 6.6.1", "settings": {"compare": "elements"}, "run_in": "BEEF-vdW", "as_run": ["Energies in BEEF-vdW, by VASP. Each spread is one standard deviation over its ensemble of functionals, with the structures and densities held.", "The crystal was relaxed again in BEEF-vdW, and its volume grew by 10.8%."], "by_quantity": ["formation energy: BEEF-vdW, with its ensemble's spread"], "in_general": "The crystal, its elements and competing phases are relaxed in BEEF-vdW, a trained functional with an ensemble of variants (Wellendorff et al., 2012). Of our 124 nonmagnetic compounds, 65% had a measured enthalpy within one spread. BEEF-vdW's formation enthalpies were 0.18 eV per atom too shallow for insulators, 0.12 for carbides, nitrides and borides, and about right for intermetallics. The spread misses errors that all variants share, as in NiO. VASP gives the energies, their parts, forces and stresses, and ASE makes the ensemble's members from the parts. Our own scripts step the structures to their minima, take differences between phases, and work out the members' spread and shares."}, "notes": ["Energies in BEEF-vdW, by VASP. Each spread is one standard deviation over its ensemble of functionals, with the structures and densities held.", "It wasn't set against any competing phase."], "caution": "Some of these results are doubtful; see the notes after them.", "structure": {"cell": {"a": 4.154, "c": 6.881}, "sites": [["Mg", "1a", 0, 0, 0], ["I", "2d", "1/3", "2/3", 0.2425]], "relaxed_in": "r²SCAN+rVV10", "starting_structure": "a measured one from the Crystallography Open Database"}, "values": {"formation_energy_in_BEEF-vdW_in_eV_per_atom": "-1.07 (relaxed again to a c axis 6% longer than its ground state's)", "spread_of_the_formation_energy_over_BEEF-vdW's_ensemble_in_eV_per_atom": "0.105 (relaxed again to a c axis 6% longer than its ground state's)"}, "notes_on_the_results": {"notes": ["The crystal was relaxed again in BEEF-vdW, and its volume grew by 10.8%.", "Formation energy: −1.070 eV per atom, with a spread of 0.105, from hcp Mg (space group P6_3/mmc) and solid I₂ (space group Cmce).", "In BEEF-vdW the crystal relaxed again to a c axis 6% longer than its ground state's. So a difference from a value for the ground state's structure may be partly the structure's."], "on_the_method": {"uncertainty_of_the_calculation": {"formation energy": "0.1 eV per atom"}}}, "run_times": {"this_calculation": ["VASP, BEEF-vdW single point (3 atoms, 75 k-points, light settings): 10 s on 16 vCPUs (AMD EPYC).", "The learned potential PET-OMat, finite-difference Hessian to precondition DFT's relaxation, 2 runs (3 atoms): 9 to 11 s each on 4 vCPUs (AMD EPYC).", "VASP, BEEF-vdW relaxation, 2 runs (3 atoms): 49 s (75 k-points, 5 steps) and 61 s (196 k-points, 4 steps) on 16 vCPUs (Intel Xeon).", "VASP, BEEF-vdW single point with its error ensemble, 3 runs: from 16 s (3 atoms, 196 k-points) to 27 s (4 atoms, 108 k-points) on 16 vCPUs, summing to 69 s.", "Together these used 52 vCPU-minutes."]}}